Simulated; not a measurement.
{"material": "amorphous Al₀.₅Sn₀.₅O₁.₀₇N₀.₄₆ on Si", "family": "amorphous insulators on silicon, germanium and other cubic channels", "design": {"channel": "Si", "host": "Al", "guest": "Sn", "share": 0.5, "nitrogen": 0.3}, "what": "one cell of amorphous Al₀.₅Sn₀.₅O₁.₀₇N₀.₄₆", "formula": "Al24Sn24N22O51", "method": "Quenched from the melt with the learned potential PET-MAD, which also gave the vibrations, and relaxed with its cell in r²SCAN (our DFT code). The gap with vibrations is from one snapshot, so its difference from the gap at rest is noisy. A gap is at Γ. It passes over one filled level for every 20 anions, and up to as many empty ones that are spread over fewer than ten atoms. The optical permittivity is from r²SCAN in VASP.", "check_against_measurements": {"summary": "This method failed its check, against internal photoemission from one group on 12 channels and photoemission from seven groups on silicon. Between channels, a change in the insulator's conduction edge over the channel's valence edge was 0.68 eV off (root mean square), where 0.5 was allowed and predicting no change gives 0.70. A change of insulator was 0.69 eV off for electrons, against 0.64, and 0.87 for holes, against 0.92. Without silica, both were about twice as far off as predicting no change. Against internal photoemission, the conduction edges of insulators other than silica lay 0.5 eV too low on silicon, on average, and 0.5 eV too high on germanium. Barriers for holes were 0.7 eV too high on average, and Al₂O₃'s and HfO₂'s on silicon 0.9 to 2.3 eV too high. Nine of the alloy channels weren't compared, SiGe among them. The channel's gap, which the barrier for electrons subtracts, is unchecked, as are the density, the permittivity and the bonds.", "properties": {}}, "caveats": ["By our own rule, a cell is partly crystallised if its cations' strongest Bragg peak is over half a perfect crystal's. Glassy ones have 0.15 to 0.4 of it, and some lie between.", "The hybrid's gaps of these glasses can miss those of real films by about 2 eV either way. Silica's is 9.9 eV against a measured 8.9 (Afanas'ev and Stesmans, 2000)."], "quench_ps": 14.4, "partly_crystallised": false, "density_g_cm3": 4.835, "optical_permittivity_zz": 4.129, "gap_ev": {"r2scan": 1.467, "hse06": 2.301, "dielectric_dependent_pbe0": 2.964, "dielectric_dependent_pbe0_with_vibrations": 2.954}, "cations": {"Al": {"anions_around": 4.5, "median_bond_angstrom": 1.844}, "Sn": {"anions_around": 5.0, "median_bond_angstrom": 2.073}}, "largest_force_left_ev_angstrom": 0.039, "structure_from_learned_potential": {"lattice_angstrom": [[11.688, 0.0, 0.0], [0.0, 11.688, 0.0], [0.0, 0.0, 11.688]], "sites_fractional": [["O", 0.0001, 0.532, 0.4459], ["Al", 0.2733, 0.5701, 0.2404], ["Sn", 0.5394, 0.1835, 0.2442], ["Al", 0.4103, 0.9324, 0.274], ["Sn", 0.9974, 0.1508, 0.0451], ["O", 0.8825, 0.0551, 0.7485], ["O", 0.2777, 0.1688, 0.5405], ["O", 0.4394, 0.2682, 0.3849], ["O", 0.0885, 0.8265, 0.6581], ["Sn", 0.3472, 0.4881, 0.5197], ["N", 0.9081, 0.8705, 0.5496], ["Sn", 0.9031, 0.8622, 0.0058], ["O", 0.3053, 0.4304, 0.2085], ["N", 0.5403, 0.8686, 0.198], ["Sn", 0.6805, 0.0759, 0.0044], ["Al", 0.8427, 0.193, 0.8359], ["O", 0.7491, 0.3162, 0.9481], ["Al", 0.8692, 0.3143, 0.5761], ["N", 0.8283, 0.1633, 0.5282], ["Sn", 0.7383, 0.9511, 0.7759], ["N", 0.1765, 0.1255, 0.9938], ["N", 0.6509, 0.9368, 0.6134], ["N", 0.4606, 0.7825, 0.9169], ["O", 0.213, 0.3872, 0.5363], ["O", 0.9484, 0.6357, 0.6671], ["N", 0.5209, 0.4822, 0.5264], ["Sn", 0.07, 0.6251, 0.0499], ["O", 0.3926, 0.8088, 0.3645], ["Sn", 0.3128, 0.7356, 0.0039], ["N", 0.9156, 0.6982, 0.0553], ["O", 0.7041, 0.486, 0.3752], ["O", 0.6135, 0.715, 0.3993], ["Sn", 0.8423, 0.2054, 0.312], ["O", 0.8171, 0.4622, 0.5673], ["O", 0.7229, 0.6598, 0.5666], ["O", 0.4195, 0.2296, 0.1147], ["N", 0.1242, 0.5919, 0.2105], ["O", 0.2141, 0.6058, 0.9492], ["Al", 0.2347, 0.0244, 0.579], ["Sn", 0.4464, 0.4104, 0.13], ["O", 0.456, 0.0594, 0.343], ["O", 0.2727, 0.9161, 0.9311], ["Sn", 0.8794, 0.3806, 0.0454], ["Al", 0.9371, 0.9336, 0.2511], ["Al", 0.4121, 0.4304, 0.8738], ["Sn", 0.0791, 0.5086, 0.5967], ["Al", 0.4905, 0.9173, 0.631], ["Al", 0.8085, 0.5804, 0.6661], ["Sn", 0.1799, 0.9618, 0.0763], ["O", 0.2659, 0.7501, 0.7939], ["O", 0.7896, 0.4934, 0.1428], ["O", 0.3246, 0.5955, 0.3828], ["O", 0.2168, 0.9994, 0.7347], ["Al", 0.22, 0.1172, 0.8307], ["O", 0.1218, 0.7052, 0.4637], ["N", 0.733, 0.9024, 0.9537], ["Sn", 0.5185, 0.1671, 0.7602], ["Al", 0.6834, 0.9383, 0.24], ["O", 0.0216, 0.8427, 0.8581], ["O", 0.6563, 0.6846, 0.1273], ["N", 0.2865, 0.3533, 0.936], ["N", 0.6726, 0.0871, 0.1765], ["Al", 0.6298, 0.5834, 0.4707], ["Al", 0.8066, 0.6913, 0.1716], ["O", 0.8504, 0.0966, 0.9647], ["Al", 0.41, 0.1358, 0.4747], ["Al", 0.4192, 0.7132, 0.7759], ["N", 0.6669, 0.2134, 0.373], ["O", 0.3926, 0.9941, 0.5497], ["O", 0.4532, 0.773, 0.6431], ["O", 0.202, 0.9046, 0.491], ["Sn", 0.1192, 0.3648, 0.872], ["O", 0.8848, 0.3403, 0.406], ["Sn", 0.5742, 0.3274, 0.4743], ["O", 0.8021, 0.2972, 0.7232], ["Al", 0.2346, 0.5979, 0.7809], ["Al", 0.4162, 0.9657, 0.8999], ["N", 0.5133, 0.339, 0.7876], ["Sn", 0.7394, 0.8219, 0.5073], ["Sn", 0.5937, 0.8198, 0.0296], ["O", 0.4778, 0.9865, 0.7635], ["O", 0.8089, 0.7989, 0.7519], ["Al", 0.3144, 0.2162, 0.0054], ["O", 0.729, 0.5426, 0.7847], ["Al", 0.1531, 0.2501, 0.5953], ["Al", 0.1622, 0.8644, 0.7877], ["O", 0.2999, 0.9714, 0.1872], ["Al", 0.0609, 0.84, 0.4975], ["N", 0.0063, 0.9772, 0.1064], ["Al", 0.668, 0.4703, 0.2254], ["O", 0.5306, 0.5356, 0.2431], ["O", 0.0184, 0.8403, 0.338], ["N", 0.1223, 0.4963, 0.7626], ["O", 0.0218, 0.4682, 0.9997], ["Sn", 0.513, 0.7052, 0.2576], ["O", 0.3702, 0.1264, 0.8816], ["O", 0.177, 0.2336, 0.7485], ["Sn", 0.2903, 0.7453, 0.4901], ["O", 0.8592, 0.6305, 0.3111], ["O", 0.0183, 0.3312, 0.6021], ["O", 0.4992, 0.4757, 0.9878], ["N", 0.9756, 0.2683, 0.9099], ["Sn", 0.6782, 0.3887, 0.8115], ["N", 0.6737, 0.1187, 0.8309], ["O", 0.6923, 0.9501, 0.3925], ["N", 0.9207, 0.2564, 0.1624], ["Al", 0.8568, 0.4882, 0.4125], ["O", 0.1657, 0.7876, 0.0731], ["O", 0.5974, 0.3415, 0.1874], ["Al", 0.953, 0.7833, 0.7141], ["O", 0.3874, 0.5648, 0.7997], ["O", 0.5222, 0.9913, 0.0006], ["O", 0.3655, 0.6696, 0.1577], ["Sn", 0.6749, 0.0866, 0.5055], ["O", 0.9193, 0.0569, 0.3326], ["Sn", 0.9339, 0.0435, 0.582], ["Sn", 0.0284, 0.6632, 0.3273], ["N", 0.5377, 0.1792, 0.5786], ["O", 0.0906, 0.0993, 0.5686], ["N", 0.81, 0.8572, 0.1936], ["N", 0.2594, 0.6109, 0.6093]]}, "structure_after_r2scan": {"lattice_angstrom": [[11.639, -0.071, 0.151], [-0.071, 11.809, 0.044], [0.151, 0.044, 11.547]], "sites_fractional": [["O", 0.0, 0.5345, 0.4471], ["Al", 0.2725, 0.5679, 0.2416], ["Sn", 0.5409, 0.1849, 0.2413], ["Al", 0.41, 0.9323, 0.2739], ["Sn", 0.9975, 0.1473, 0.0435], ["O", 0.8828, 0.0569, 0.7395], ["O", 0.2791, 0.1697, 0.5395], ["O", 0.4427, 0.2679, 0.3823], ["O", 0.0894, 0.8271, 0.6559], ["Sn", 0.3474, 0.4906, 0.5197], ["N", 0.909, 0.8721, 0.547], ["Sn", 0.903, 0.8631, 0.0074], ["O", 0.3044, 0.4293, 0.2125], ["N", 0.5397, 0.8652, 0.1979], ["Sn", 0.6796, 0.0732, 0.0032], ["Al", 0.8445, 0.1899, 0.8331], ["O", 0.7463, 0.3106, 0.9537], ["Al", 0.8699, 0.3167, 0.5763], ["N", 0.8272, 0.1671, 0.5231], ["Sn", 0.7396, 0.9526, 0.7739], ["N", 0.1774, 0.1246, 0.9944], ["N", 0.6513, 0.9377, 0.6139], ["N", 0.4595, 0.7824, 0.9159], ["O", 0.2146, 0.3873, 0.5346], ["O", 0.9479, 0.6382, 0.6692], ["N", 0.5198, 0.48, 0.5292], ["Sn", 0.0663, 0.621, 0.0518], ["O", 0.3933, 0.8092, 0.3658], ["Sn", 0.31, 0.7344, 0.0054], ["N", 0.9167, 0.7006, 0.0593], ["O", 0.703, 0.4843, 0.3777], ["O", 0.6122, 0.7129, 0.4012], ["Sn", 0.8479, 0.2056, 0.3203], ["O", 0.816, 0.4633, 0.5707], ["O", 0.7233, 0.6592, 0.568], ["O", 0.4197, 0.2309, 0.1128], ["N", 0.1234, 0.5882, 0.2116], ["O", 0.2122, 0.6055, 0.9497], ["Al", 0.2341, 0.0257, 0.5762], ["Sn", 0.4463, 0.4103, 0.1304], ["O", 0.4559, 0.0596, 0.3405], ["O", 0.2713, 0.9169, 0.9286], ["Sn", 0.8796, 0.3736, 0.0471], ["Al", 0.937, 0.9351, 0.2538], ["Al", 0.4131, 0.4323, 0.8718], ["Sn", 0.0798, 0.5074, 0.5973], ["Al", 0.4893, 0.9188, 0.6297], ["Al", 0.8083, 0.5816, 0.6686], ["Sn", 0.1802, 0.961, 0.0773], ["O", 0.2638, 0.7501, 0.7928], ["O", 0.7946, 0.4848, 0.1467], ["O", 0.3281, 0.5975, 0.382], ["O", 0.2149, 0.0003, 0.7334], ["Al", 0.2211, 0.1168, 0.8295], ["O", 0.1229, 0.7087, 0.4612], ["N", 0.7333, 0.9021, 0.9535], ["Sn", 0.5194, 0.1677, 0.762], ["Al", 0.68, 0.9388, 0.2399], ["O", 0.0178, 0.8449, 0.8571], ["O", 0.6592, 0.6855, 0.128], ["N", 0.2867, 0.3537, 0.9362], ["N", 0.6702, 0.0847, 0.1752], ["Al", 0.6296, 0.583, 0.4735], ["Al", 0.806, 0.6992, 0.1771], ["O", 0.8523, 0.0923, 0.9615], ["Al", 0.4118, 0.1366, 0.4738], ["Al", 0.4179, 0.7142, 0.7744], ["N", 0.6684, 0.214, 0.3694], ["O", 0.3933, 0.9963, 0.5494], ["O", 0.4503, 0.7752, 0.6386], ["O", 0.2044, 0.9072, 0.487], ["Sn", 0.1208, 0.363, 0.8729], ["O", 0.8859, 0.3451, 0.4067], ["Sn", 0.5759, 0.3283, 0.4725], ["O", 0.8031, 0.296, 0.7242], ["Al", 0.2323, 0.5978, 0.7816], ["Al", 0.416, 0.9642, 0.9001], ["N", 0.5166, 0.3381, 0.7902], ["Sn", 0.7387, 0.8221, 0.5078], ["Sn", 0.5928, 0.8176, 0.0281], ["O", 0.4781, 0.9864, 0.7628], ["O", 0.8053, 0.8004, 0.7485], ["Al", 0.3146, 0.2173, 0.0045], ["O", 0.7314, 0.5406, 0.7922], ["Al", 0.154, 0.25, 0.5939], ["Al", 0.1615, 0.8646, 0.7868], ["O", 0.299, 0.9684, 0.1884], ["Al", 0.0632, 0.8419, 0.4941], ["N", 0.0064, 0.9771, 0.1062], ["Al", 0.668, 0.4703, 0.2262], ["O", 0.5311, 0.5355, 0.2439], ["O", 0.0198, 0.8402, 0.3348], ["N", 0.1202, 0.4951, 0.7643], ["O", 0.021, 0.4654, 0.0021], ["Sn", 0.5106, 0.7033, 0.2604], ["O", 0.3716, 0.1277, 0.8792], ["O", 0.177, 0.2325, 0.7481], ["Sn", 0.2897, 0.7469, 0.4934], ["O", 0.8576, 0.6332, 0.3148], ["O", 0.0191, 0.33, 0.6015], ["O", 0.4991, 0.4783, 0.986], ["N", 0.9747, 0.2669, 0.9104], ["Sn", 0.6806, 0.3867, 0.817], ["N", 0.6748, 0.1172, 0.8294], ["O", 0.6903, 0.951, 0.3928], ["N", 0.9222, 0.2502, 0.1642], ["Al", 0.8565, 0.4906, 0.4136], ["O", 0.1637, 0.788, 0.0757], ["O", 0.5964, 0.3436, 0.1865], ["Al", 0.9514, 0.7853, 0.7123], ["O", 0.3865, 0.5663, 0.7974], ["O", 0.5205, 0.9885, 0.0003], ["O", 0.3658, 0.6671, 0.157], ["Sn", 0.6725, 0.0876, 0.5043], ["O", 0.9253, 0.0555, 0.3412], ["Sn", 0.9334, 0.0454, 0.5674], ["Sn", 0.0287, 0.6656, 0.3273], ["N", 0.537, 0.1805, 0.5789], ["O", 0.0911, 0.1004, 0.5649], ["N", 0.8095, 0.8604, 0.1974], ["N", 0.2553, 0.6103, 0.609]]}, "run_times": ["r²SCAN and HSE06 on the channel's crystal in our DFT code (8 atoms): 26 s on 16 vCPUs (Intel Xeon).", "melt, quench and vibrations of the glass with PET-MAD, 6 runs (121 atoms): 2,800 to 3,407 s each on 4 vCPUs (AMD EPYC).", "r²SCAN relaxation of the glass in our DFT code, 6 runs (121 atoms): 227 to 427 s each on 16 vCPUs (AMD EPYC).", "levels of the glass in our DFT code, once with HSE06 and twice with dielectric-dependent PBE0, 6 runs (121 atoms): 263 to 874 s each on 16 vCPUs (AMD EPYC, Intel Xeon).", "melt and quench of the insulator on the channel with PET-MAD, 10 runs (238 atoms): 907 to 1,417 s each on 16 vCPUs (AMD EPYC).", "r²SCAN relaxation of the stack in our DFT code, 10 runs (238 atoms): 168 to 496 s each on 16 vCPUs (AMD EPYC, Intel Xeon)."]}